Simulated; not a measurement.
{"series": "The ions of Cu(OH)₂₋ₙ(Me-amd)ₙ, in the gas", "what_changes": "the number of OH ligands that Me-amd replaces, n", "about": "These values are gathered from the members' own records, and the series may have further members that aren't given here. A pair of members is compared in the methods that have both. The methods disagree on it if two put it in opposite orders, each by more than any stated margin, and it's otherwise too close to tell if one is within that margin. Signs are counted likewise. A percentage is null where the mean size is within the margin. Agreement between methods doesn't show that they're right.", "quantities": [{"quantity": "the vertical ionisation energy, in eV", "methods_and_checks": ["Single points in PySCF, in a triple-zeta basis with diffuse functions (quadruple zeta for CCSD(T)), on ωB97X-D3(BJ) structures, with a shared spin–orbit shift and, unless the value is vertical, zero-point energy. A member may never have been made. The check that follows covers only the members that are marked as within it. On 24 measured vertical ionisation energies of transition metals' compounds (d⁰ and d¹⁰ halides and oxides, metallocenes and two carbonyls), ωB97M-V is off by a mean of 0.22 eV (2.3%), which passes the limit of 5% that was set beforehand, as do its trends."], "members": [{"member": "Cu(OH)2", "note": "In ωB97M-V, Cu(OH)2⁺ at the neutral's structure is a mixture of spins (⟨S²⟩ is 0.86, against 0.00 for a pure singlet), and no energy is corrected for that.", "ωB97M-V": 10.53, "PBE0-D3(BJ)": 10.46, "r²SCAN-D4": 10.32, "B2GP-PLYP-D3(BJ)": 10.01, "CCSD(T)": 10.54}, {"member": "Cu(OH)(Me-amd)", "ωB97M-V": 7.71, "PBE0-D3(BJ)": 7.56, "r²SCAN-D4": 7.4, "B2GP-PLYP-D3(BJ)": 7.84}, {"member": "Cu(Me-amd)2", "ωB97M-V": 7.0, "PBE0-D3(BJ)": 6.68, "r²SCAN-D4": 6.35, "B2GP-PLYP-D3(BJ)": 7.09}], "agreement": {"margin": 0.05, "all methods": {"on_each_member's_sign": {"agree": 3, "disagree": 0}, "on_each_pair's_order": {"agree": 3, "disagree": 0}}, "PBE0-D3(BJ) against ωB97M-V": {"on_each_member's_sign": {"agree": 3, "disagree": 0}, "on_each_pair's_order": {"agree": 3, "disagree": 0}, "mean_difference": -0.18, "mean_absolute_difference_as_percent_of_the_mean_size": 2.1, "mean_absolute_difference_in_changes_between_members_as_percent_of_their_mean_size": 7.1}, "r²SCAN-D4 against ωB97M-V": {"on_each_member's_sign": {"agree": 3, "disagree": 0}, "on_each_pair's_order": {"agree": 3, "disagree": 0}, "mean_difference": -0.39, "mean_absolute_difference_as_percent_of_the_mean_size": 4.6, "mean_absolute_difference_in_changes_between_members_as_percent_of_their_mean_size": 12.5}, "B2GP-PLYP-D3(BJ) against ωB97M-V": {"on_each_member's_sign": {"agree": 3, "disagree": 0}, "on_each_pair's_order": {"agree": 3, "disagree": 0}, "mean_difference": -0.1, "mean_absolute_difference_as_percent_of_the_mean_size": 2.9, "mean_absolute_difference_in_changes_between_members_as_percent_of_their_mean_size": 18.4}}}, {"quantity": "the adiabatic ionisation energy, in eV", "methods_and_checks": ["Single points in PySCF, in a triple-zeta basis with diffuse functions (quadruple zeta for CCSD(T)), on ωB97X-D3(BJ) structures, with a shared spin–orbit shift and, unless the value is vertical, zero-point energy. A member may never have been made. Each ion has the lowest form that any start reached. Other isomers weren't searched for, and may lie lower. The check that follows covers only the members that are marked as within it. On 23 measured adiabatic ionisation energies of transition metals' compounds (small oxides, carbonyls, Cp compounds and three monofluorides), ωB97M-V is off by a mean of 0.22 eV (2.9%), which passes the limit of 5% that was set beforehand, as do its trends."], "members": [{"member": "Cu(OH)2", "ωB97M-V": 10.26, "PBE0-D3(BJ)": 10.16, "r²SCAN-D4": 10.0, "B2GP-PLYP-D3(BJ)": 9.83, "CCSD(T)": 10.4}, {"member": "Cu(OH)(Me-amd)", "note": "The singlet of Cu(OH)(Me-amd)⁺ lies too close to its triplet to be sure of its spin.", "ωB97M-V": 7.5, "PBE0-D3(BJ)": 7.36, "r²SCAN-D4": 7.23, "B2GP-PLYP-D3(BJ)": 7.62}, {"member": "Cu(Me-amd)2", "note": "The methods disagree on the spin of Cu(Me-amd)2⁺: the singlet is lower in r²SCAN-D4, by up to 0.04 eV. The relaxed Cu(Me-amd)2⁺ is taken as the triplet in every method.", "ωB97M-V": 6.83, "PBE0-D3(BJ)": 6.69, "r²SCAN-D4": 6.41, "B2GP-PLYP-D3(BJ)": 6.94}], "agreement": {"margin": 0.05, "all methods": {"on_each_member's_sign": {"agree": 3, "disagree": 0}, "on_each_pair's_order": {"agree": 3, "disagree": 0}}, "PBE0-D3(BJ) against ωB97M-V": {"on_each_member's_sign": {"agree": 3, "disagree": 0}, "on_each_pair's_order": {"agree": 3, "disagree": 0}, "mean_difference": -0.127, "mean_absolute_difference_as_percent_of_the_mean_size": 1.5, "mean_absolute_difference_in_changes_between_members_as_percent_of_their_mean_size": 1.2}, "r²SCAN-D4 against ωB97M-V": {"on_each_member's_sign": {"agree": 3, "disagree": 0}, "on_each_pair's_order": {"agree": 3, "disagree": 0}, "mean_difference": -0.317, "mean_absolute_difference_as_percent_of_the_mean_size": 3.9, "mean_absolute_difference_in_changes_between_members_as_percent_of_their_mean_size": 4.7}, "B2GP-PLYP-D3(BJ) against ωB97M-V": {"on_each_member's_sign": {"agree": 3, "disagree": 0}, "on_each_pair's_order": {"agree": 3, "disagree": 0}, "mean_difference": -0.0667, "mean_absolute_difference_as_percent_of_the_mean_size": 2.7, "mean_absolute_difference_in_changes_between_members_as_percent_of_their_mean_size": 16.0}}}, {"quantity": "the adiabatic electron affinity, in eV", "methods_and_checks": ["Single points in PySCF, in a triple-zeta basis with diffuse functions (quadruple zeta for CCSD(T)), on ωB97X-D3(BJ) structures, with a shared spin–orbit shift and, unless the value is vertical, zero-point energy. A member may never have been made. Each ion has the lowest form that any start reached. Other isomers weren't searched for, and may lie lower. The check that follows covers only the members that are marked as within it. On 36 measured adiabatic electron affinities of transition metals' compounds (mostly oxides and carbonyls, with only two halides), ωB97M-V is off by a mean of 0.20 eV (9.8%), which passes the limit of 12% that was set beforehand, as do its trends."], "members": [{"member": "Cu(OH)2", "note": "The double hybrid lies 0.77 eV outside the other functionals' range for this value. Either side may be wrong, as where one determinant describes a species badly.", "ωB97M-V": 2.53, "PBE0-D3(BJ)": 2.31, "r²SCAN-D4": 2.18, "B2GP-PLYP-D3(BJ)": 3.3, "CCSD(T)": 2.71}, {"member": "Cu(OH)(Me-amd)", "note": "Cu(OH)(Me-amd)⁻ has 1 stretched or broken Cu–N bond (3.38 Å). So this value isn't comparable with an intact ion's. The double hybrid lies 0.67 eV outside the other functionals' range for this value. Either side may be wrong, as where one determinant describes a species badly.", "ωB97M-V": 2.1, "PBE0-D3(BJ)": 1.91, "r²SCAN-D4": 1.91, "B2GP-PLYP-D3(BJ)": 2.78}, {"member": "Cu(Me-amd)2", "note": "Cu(Me-amd)2⁻ has 2 stretched or broken Cu–N bonds (3.32, 4.11 Å). So this value isn't comparable with an intact ion's. The double hybrid lies 0.62 eV outside the other functionals' range for this value. Either side may be wrong, as where one determinant describes a species badly.", "ωB97M-V": 1.89, "PBE0-D3(BJ)": 1.7, "r²SCAN-D4": 1.78, "B2GP-PLYP-D3(BJ)": 2.51}], "agreement": {"margin": 0.05, "all methods": {"on_each_member's_sign": {"agree": 3, "disagree": 0}, "on_each_pair's_order": {"agree": 3, "disagree": 0}}, "PBE0-D3(BJ) against ωB97M-V": {"on_each_member's_sign": {"agree": 3, "disagree": 0}, "on_each_pair's_order": {"agree": 3, "disagree": 0}, "mean_difference": -0.2, "mean_absolute_difference_as_percent_of_the_mean_size": 9.2, "mean_absolute_difference_in_changes_between_members_as_percent_of_their_mean_size": 4.7}, "r²SCAN-D4 against ωB97M-V": {"on_each_member's_sign": {"agree": 3, "disagree": 0}, "on_each_pair's_order": {"agree": 3, "disagree": 0}, "mean_difference": -0.217, "mean_absolute_difference_as_percent_of_the_mean_size": 10.0, "mean_absolute_difference_in_changes_between_members_as_percent_of_their_mean_size": 37.5}, "B2GP-PLYP-D3(BJ) against ωB97M-V": {"on_each_member's_sign": {"agree": 3, "disagree": 0}, "on_each_pair's_order": {"agree": 3, "disagree": 0}, "mean_difference": 0.69, "mean_absolute_difference_as_percent_of_the_mean_size": 31.7, "mean_absolute_difference_in_changes_between_members_as_percent_of_their_mean_size": 23.4}}}, {"quantity": "the peak of the total cross section for ionisation by electrons, in Å²", "methods_and_checks": ["The binary-encounter-Bethe (BEB) model, on PySCF's Hartree–Fock orbitals with its threshold moved to DFT's ionisation energy, or on G₀W₀'s levels from ωB97X-D3(BJ). Both have core potentials beyond Ne. On 1 measured peak cross section of a transition metal's compound, BEB on Hartree–Fock's levels is off by 0.30 Å² (2.0%), but that is too few to judge."], "members": [{"member": "Cu(OH)2", "BEB on Hartree–Fock's levels": 6.27, "BEB on G₀W₀'s levels": 7.56}, {"member": "Cu(OH)(Me-amd)", "BEB on Hartree–Fock's levels": 17.7, "BEB on G₀W₀'s levels": 20.3}, {"member": "Cu(Me-amd)2", "BEB on Hartree–Fock's levels": 30.8, "BEB on G₀W₀'s levels": 35.8}], "agreement": {"BEB on G₀W₀'s levels against BEB on Hartree–Fock's levels": {"on_each_member's_sign": {"agree": 3, "disagree": 0}, "on_each_pair's_order": {"agree": 3, "disagree": 0}, "mean_difference": 2.96, "mean_absolute_difference_as_percent_of_the_mean_size": 16.2, "mean_absolute_difference_in_changes_between_members_as_percent_of_their_mean_size": 15.1}}}, {"quantity": "the mean static electronic polarisability, in Å³", "methods_and_checks": ["ωB97M-V without its VV10 term, in PySCF, with all electrons in x2c-TZVPPall and diffuse functions. The polarisability is the electronic part alone, from the dipole in small static fields. The check that follows covers only the members that are marked as within it. On 16 measured polarisabilities (of hydrides, halides, three metallocenes and OsO4), ωB97M-V is off by a mean of 0.31 Å³ (3.6%), which passes the limit of 6% that was set beforehand, as do its trends."], "members": [{"member": "Cu(OH)2", "ωB97M-V": 6.39}, {"member": "Cu(OH)(Me-amd)", "ωB97M-V": 14.9}, {"member": "Cu(Me-amd)2", "ωB97M-V": 23.9}]}]}